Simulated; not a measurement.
{"formula": "Ca3Mg2Ni13", "space_group": "R-3m", "property": "magnetic ground state among collinear orders", "method": {"name": "r²SCAN", "program": "dft", "known_error": "On metals of V to Ni other than oxides and halides in our tests, it told rightly whether a magnet has a net moment or is an antiferromagnet in 82 of 96, made strong magnets' net moments 14% too large on average, and gave moments to 13 of 22 that have no magnetic order. Its competing phases and elements may have used any of our builds. Put on one zero, their energies agreed within 0.13 meV per atom in nine of ten, but about one magnetic run in fifty ended in another state."}, "notes": ["The moments are spins alone, and a site's is that within a sphere whose radius is about 0.4 of its atom's shortest bond.", "A label such as Ca1 counts that element's sites, in the structure's order.", "Moments that are too large can reverse the polarisation's sign, as they do in iron.", "In our tests r²SCAN made most magnetic metals' net moments too large, a few by over half. A weak moment can be several times too large, and even a large one may not be real."], "caution": "Some of these results are doubtful; see the notes after them.", "structure": {"cell": {"a": 4.893, "c": 35.835}, "sites": [["Ca", "3a", 0, 0, 0], ["Ca", "6c", 0, 0, 0.4571], ["Mg", "6c", 0, 0, 0.0915], ["Ni", "6c", 0, 0, 0.2229], ["Ni", "6c", 0, 0, 0.3342], ["Ni", "9d", 0.5, 0, 0.5], ["Ni", "18h", 0.1654, 0.8346, 0.279]], "relaxed_in": "r²SCAN", "starting_structure": "a calculated one from the Materials Project"}, "values": {"magnetic_order": "ferromagnetic", "kind_of_order_is_decided_in_this_method": true, "net_moment_μB_per_formula_unit": 4.72, "magnetisation_T": 0.22, "site_moments_μB": {"Ca1": -0.04, "Ca2": -0.04, "Ni1": 0.32, "Ni2": 0.55, "Ni3": 0.34, "Ni4": 0.48}, "spin_polarisation_at_fermi_level_percent": -40, "list_of_orders": [{"order": "parallel spins", "energy_meV_per_magnetic_atom": 0}, {"order": "spins opposed in all of the Ni2–Ni4 pairs at 2.42 Å, all of the Ni2–Ni2 pairs at 2.83 Å and none of the Ni1–Ni1 pairs at 4.92 Å", "energy_meV_per_magnetic_atom": 11.6}, {"order": "spins opposed in all of the Ni2–Ni4 pairs at 2.42 Å, all of the Ni2–Ni2 pairs at 2.83 Å and all of the Ni1–Ni1 pairs at 4.92 Å (0.3 μB on only 77% of the Ni)", "energy_meV_per_magnetic_atom": 13.0}]}, "ground_state": {"method": "r²SCAN", "program": "dft", "energy_above_hull_meV_per_atom": 19}, "notes_on_the_results": {"notes": ["By their coarse meshes of k-points, the list's energies can be several meV off.", "The polarisation is averaged over about 0.1 eV, and is negative since it favours the minority spin.", "This is the lowest state found from 23 collinear starts. The list's distances and energies, per Ni, are from rougher runs with fewer k-points, on the structure relaxed from parallel spins. With the two compared states relaxed and with the full k-points, the best other state lies 11.7 meV per Ni higher. The list leaves out further states, from +15.2 up."]}}